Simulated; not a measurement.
{"formula": "RbRu(NH3)6(ClO4)2Cl2", "space_group": "R-3", "property": "refractive index and optical absorption", "method": {"name": "r²SCAN+rVV10 by independent particles, moved to HSE06's gap, without excitons, local fields, phonons or spin–orbit coupling", "program": "dft", "known_error": "We have no test on magnets, and in our tests on 54 other crystals with direct gaps over 1.2 eV, it missed the refractive index measured below the gap by 3% on average."}, "notes": ["The onsets share the error of HSE06's gap. In our one test on a magnet of a 4d or 5d metal HSE06's gap was about 2 eV wider than the measured one, and in 44 magnetic insulators of 3d metals it missed by 0.7 eV on average.", "Coordinates of k are in the reciprocal axes of the conventional cell.", "The remaining notes are on the crystal's structure and ground state.", "Without a U, the gap in r²SCAN+rVV10 of a compound with moments on an open d shell can be several times too narrow.", "r²SCAN+rVV10 can choose the wrong magnetic order, or give one to a crystal that really has none."], "caution": "Some of these results are doubtful; see the notes after them.", "values": {"refractive_index_at_long_wavelengths": 1.61, "electronic_permittivity": 2.6, "refractive_index_at_589_nm": 1.63, "refractive_index_at_589_nm_by_polarisation": {"across c": 1.63, "along c": 1.62}, "birefringence_at_long_wavelengths": 0.002, "birefringence_at_589_nm": 0.003, "abbe_number": 61, "onset_of_direct_absorption_at_1_per_μm_eV": 4.57, "onset_above_band_gap_eV": 1.79, "onset_of_direct_absorption_at_10_per_μm_eV": 8.24, "direct_absorption_at_589_nm_per_μm": 0, "efficiency_of_an_ideal_solar_cell_0.5_μm_thick_by_direct_absorption_percent": 0.2}, "structure": {"cell": {"a": 7.05, "c": 27.145}, "sites": [["Rb", "3a", 0, 0, 0], ["Ru", "3b", 0, 0, 0.5], ["O", "6c", 0, 0, 0.3681], ["O", "18f", 0.0853, 0.2216, 0.7034], ["N", "18f", 0.0479, 0.5499, 0.1234], ["H", "18f", -0.0065, 0.683, 0.4447], ["H", "18f", 0.0431, 0.4632, 0.0929], ["H", "18f", 0.0855, 0.5502, 0.8554], ["Cl", "6c", 0, 0, 0.1226], ["Cl", "6c", 0, 0, 0.3148]], "relaxed_in": "r²SCAN+rVV10", "starting_structure": "a measured one from the Crystallography Open Database"}, "ground_state": {"method": "r²SCAN+rVV10", "program": "dft", "energy_above_hull_meV_per_atom": 399, "magnetic_order": "ferromagnetic", "kind_of_order_is_decided_in_this_method": false}, "notes_on_the_results": {"notes": ["Every transition is moved up by 1.83 eV, which makes the least direct gap 2.78 eV, as in HSE06. That is also its band gap.", "The transition across r²SCAN+rVV10's least direct gap, at the zone-boundary point k = (0, 0.5, 1), is forbidden or nearly so: its Kane energy 2|p|²/m is under 0.01 eV. No transition at that point up to 3.0 eV higher has a mean Kane energy of 1 eV.", "Direct absorption that is under 1 per μm, but can still matter in a thick piece, begins at the least direct gap of 2.78 eV.", "The polarisations' onsets lie close together: their spread, from where one reaches 1 per μm to where all do, is 0.04 eV.", "Up to 10 eV, the mean ε₂, smoothed by 0.1 eV, has peaks of 0.17 at 4.8 eV and 4.7 at 9.3 eV.", "Sunlight (AM1.5G) offers 3.3 mA/cm² above the band gap of 2.78 eV, of which a film 500 nm thick on a mirror, with no reflection at its front, absorbs 0.1. With only the radiative loss of a perfect absorber with that gap, a film's efficiency would be 0.2%. That is as uncertain as the absorption near the edge.", "The shift exceeds the gap that it corrects, so the strength of the absorption near the edge is uncertain. Where that absorption is strong, the index is uncertain too, even at long wavelengths. In a magnet one shift for all transitions is crude, and those within an ion's own shell, which colour many such crystals, are missing. Local fields would lower the index and the absorption most for light polarised perpendicular to its layers. In our tests on four layered semiconductors, that index less the one within the layers was 0.2 to 0.6 too high, so a large birefringence may be half the real one, and a small one many times too small or of the wrong sign.", "The remaining notes are on the crystal's structure and ground state.", "The magnetic order is undecided, since the lowest states are too close to rank with confidence.", "The ground state leaves out spin–orbit coupling, which is strong on Ru, and can change or remove the moments, and with them the order and any gap."]}, "run_times": {"this_property": ["HSE06 single point with band energies (38 atoms, 25 k-points, bands at 3 k-points, spin-polarised): 38 s on 16 vCPUs (AMD EPYC).", "r²SCAN+rVV10 single point with independent-particle optics (38 atoms, 128 k-points, 174 bands, k·p interpolation between the k-points, spin-polarised): 41 s on 16 vCPUs (AMD EPYC).", "r²SCAN+rVV10 single point with independent-particle optics (38 atoms, 128 k-points, 1 k-point for the optics, 51 empty bands, spin-polarised): 92 s on 16 vCPUs (AMD EPYC).", "Together these used 46 vCPU-minutes."]}}